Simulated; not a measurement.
{"formula": "CoRu4Ir", "space_group": "Amm2", "property": "magnetocrystalline anisotropy and orbital moments", "method": {"name": "r²SCAN with spin–orbit coupling, in the projected form, by second variation, summed by tetrahedra", "program": "dft", "known_error": "On 20 ferromagnetic metals in our tests, given their measured structures and orders, it had the measured easy direction for 16 and the anisotropy constant within a factor of two for 10, but another order can reverse its sign. r²SCAN has no unique form for spins that can tilt. On 60 random magnets with small cells, in the DFT code but with smearing, older PAW data and coarser k-meshes, the spin–orbit part in its multicollinear form, which we trust less, differed from the projected form's by a median of 21%, and had the other sign for 6. In the projected form, second variation came within 10% of self-consistent runs for 56 of the 58 of those that had both."}, "notes": ["With so heavy an element, second variation can be a third off a self-consistent result.", "The anisotropy is for 0 K, and includes the dipolar energy. We haven't tested the orbital moments against measurements.", "An element's sites are numbered as they come in the structure.", "The remaining notes are on the crystal's structure and ground state.", "r²SCAN puts the magnetic metals Cr, Fe and Co too low in energy beside many of their compounds, so one that has been made can seem unstable, most of all where that element is among its competing phases.", "r²SCAN can give a metal moments that are too large, or that the real one lacks, and can choose the wrong order."], "values": {"anisotropy_constant_MJ_per_m3": 0.17, "anisotropy_energy_meV_per_magnetic_atom": 0.084, "easy_axis": "c", "hard_axis": "b", "direction_is_clear_of_the_k_point_error": true, "orbital_moments_μB": {"spins along c": {"Co": 0.076, "Ru1": 0.009, "Ru2": 0.005}, "spins along a": {"Co": 0.078, "Ru1": 0.007, "Ru2": 0.007}}}, "structure": {"cell": {"a": 4.233, "b": 2.699, "c": 13.893}, "sites": [["Co", "2a", 0, 0, 0], ["Ru", "2a", 0, 0, 0.3354], ["Ru", "2a", 0, 0, 0.6641], ["Ru", "2b", 0.5, 0, 0.1074], ["Ru", "2b", 0.5, 0, 0.4485], ["Ir", "2b", 0.5, 0, 0.7786]], "relaxed_in": "r²SCAN", "starting_structure": "a calculated one from the Alexandria database"}, "ground_state": {"method": "r²SCAN", "program": "dft", "energy_above_hull_meV_per_atom": 87, "magnetic_order": "antiferromagnetic"}, "notes_on_the_results": {"notes": ["In the calculated order, spins are parallel out to 2.70 Å, and opposed in all of the Co–Co pairs at 4.23 Å and in all at 5.02 Å. The real crystal's pattern can be another.", "Spin–orbit coupling is added to the collinear state by second variation. In r²SCAN the spin moments within atomic spheres are Co ±1.74, Ru1 ±0.20, Ru2 ±0.15 μB.", "The easiest direction is c. Spins along a cost 0.084 meV per magnetic atom more, and along b, the hardest, 0.372. The barrier between the first two is K = 0.169 MJ/m³, to within about 0.061 from the k-points and how they are summed.", "In meV per magnetic atom, the energy along a less that along c is made of +0.060 from spin–orbit coupling in second variation with smearing, +0.008 from removing the smearing and +0.016 from the dipolar fields between the atoms (without a sample's shape). Half the change in each element's spin–orbit energy is Co −0.089, Ru −0.016, Ir +0.157. That splits what two elements cause together equally between them, and would add up to the first part if second order were exact.", "Orbital moments are means over a site's atoms, projected on orthogonalised (Löwdin) atomic orbitals, in second variation, and positive where parallel to the atom's spin.", "The dipolar part is summed over the spin density of the run without spin–orbit coupling. It leaves out each atom's field on itself, taking an atom to be all the points that lie nearest to it.", "In its projected form, r²SCAN sees the spin density only along the direction that is being tested, so a tilt of the spins away from that direction has no exchange field.", "The finest k-mesh has 3,000 points. The directions' energies are summed on it by tetrahedra, which have no smearing but converge more slowly with the k-mesh. The density, the spin and orbital moments and the elements' shares have a Gaussian smearing of 0.1 eV. The PAW data and the cutoff, of 627 eV, are the defaults of the DFT code."]}, "run_times": {"this_property": ["r²SCAN single point (12 atoms, 375 k-points, spin-polarised): 78 s on 8 vCPUs (Intel Xeon).", "NumPy and SciPy, dipolar sum over the spin density: 6 s on 8 vCPUs (Intel Xeon).", "r²SCAN single point with force-theorem magnetic anisotropy, continued from the converged state (12 atoms, 375 k-points, 3,000-point k-mesh for the non-self-consistent bands, spin-polarised): 15 min on 8 vCPUs (Intel Xeon).", "Together these used 2.2 vCPU-hours."]}}